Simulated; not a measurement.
{"formula": "V3Se4", "space_group": "C2/m", "property": "magnetic ground state among collinear orders", "method": {"name": "r²SCAN", "program": "dft", "known_error": "On metals of V to Ni other than oxides and halides in our tests, it told rightly whether a magnet has a net moment or is an antiferromagnet in 82 of 96, made strong magnets' net moments 14% too large on average, and gave moments to 13 of 22 that have no magnetic order."}, "notes": ["The moments are spins alone, and a site's is that within a sphere whose radius is about 0.4 of its atom's shortest bond.", "A label such as V1 counts that element's sites, in the structure's order.", "r²SCAN can give a metal moments that are too large, or that the real one lacks, and can choose the wrong order.", "r²SCAN's large moments on V made several metals' volumes over 5% too large in our tests."], "caution": "Some of these results are doubtful; see the notes after them.", "values": {"magnetic_order": "antiferromagnetic", "kind_of_order_is_decided_in_this_method": true, "net_moment_μB_per_formula_unit": 0.0, "site_moments_μB": {"V1": [2.0, -2.0], "V2": [1.89, -1.89], "Se1": [0.06, -0.06]}, "list_of_orders": [{"order": "the ground state's order (spins opposed in none of the V1–V2 pairs at 3.06 Å, half of the V2–V2 pairs at 3.28 Å, half at 4.04 Å and all at 5.78 Å)", "energy_meV_per_magnetic_atom": -55}, {"order": "spins opposed in none of the V1–V2 pairs at 3.06 Å, half of the V2–V2 pairs at 3.28 Å, half at 4.04 Å and none at 5.78 Å", "energy_meV_per_magnetic_atom": -51}, {"order": "spins opposed in none of the V1–V2 pairs at 3.06 Å, all of the V2–V2 pairs at 3.28 Å, none at 4.04 Å and all at 5.78 Å", "energy_meV_per_magnetic_atom": -16.8}, {"order": "parallel spins", "energy_meV_per_magnetic_atom": 0}, {"order": "spins opposed in all of the V1–V2 pairs at 3.06 Å, none of the V2–V2 pairs at 3.28 Å, none at 4.04 Å and none at 5.78 Å", "energy_meV_per_magnetic_atom": 8.3}]}, "structure": {"cell": {"a": 13.31, "b": 3.6, "c": 6.352, "beta": 116.9}, "sites": [["V", "2a", 0, 0, 0], ["V", "4i", 0.2569, 0, 0.2913], ["Se", "4i", 0.1147, 0, 0.448], ["Se", "4i", 0.3647, 0, 0.0259]], "relaxed_in": "r²SCAN", "starting_structure": "a measured one from the Crystallography Open Database"}, "measured": ["The measured magnetic order is antiferromagnetic (quoted by Kitaoka and Yasuoka, Journal of the Physical Society of Japan, 1980).", "A real order can be non-collinear, or repeat over a longer distance than any of the few arrangements that are calculated."], "ground_state": {"method": "r²SCAN", "program": "dft", "energy_above_hull_meV_per_atom": 0}, "notes_on_the_results": {"notes": ["By their coarse meshes of k-points, the list's energies can be several meV off.", "Its volume ends 6% larger than in the measured structure from which it began, which is beyond the usual error.", "Spins are parallel out to 3.06 Å, and opposed in half of the V2–V2 pairs at 3.28 Å and in all of the V1–V1 pairs at 3.60 Å.", "This is the lowest state found from 21 collinear starts. The list's distances and energies, per V, are from rougher runs with fewer k-points, on one structure close to the final one. With the two compared states relaxed and with the full k-points, this state lies 52 meV per V below parallel spins. The list leaves out further states, from +19.2 up.", "In its magnetic order, a distortion strains the crystal by up to 1.1% and shifts atoms by up to 0.04 Å, which is averaged out in the structure that is given. Before that averaging, V2 has 6 Se at 2.49 to 2.66 Å.", "The ground state's bands, in r²SCAN, touch or overlap only slightly, and that functional can close a real gap."]}}